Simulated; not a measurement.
{"formula": "Th3Si2", "space_group": "P4/mbm", "property": "relaxed structure and ground state", "method": {"name": "B3LYP", "program": "dft", "in_general": "The crystal is relaxed with density functional theory in a plane-wave PAW code, using B3LYP, a hybrid functional that was fitted to molecules, with a fifth of exact exchange, with spin. DFT starts from a learned potential's guess (PET-MAD or PET-OMat) where that lies near the starting structure, and from the starting structure too where the guess goes far. A few collinear magnetic orders are tried wherever a moment survives, and the relaxation keeps the starting symmetry unless such an order lowers it. All this is at 0 K, for perfectly ordered crystals, without zero-point energy, spin–orbit coupling, a Hubbard U or long-range dispersion forces. Here r²SCAN relaxes each crystal first and searches its magnetic orders. B3LYP then relaxes it again on a coarser k-mesh, and its energy is corrected to the usual mesh by the change that r²SCAN shows between the two. In HSE06, where we tested it, that leaves an error of about 2 meV per atom in an insulator, and up to 20 in a metal. Where both functionals give a crystal no moments and a gap of over 0.15 eV, and r²SCAN shows that the coarser mesh displaces its structure, that is corrected in the same way."}, "notes": ["Thorium has no stable isotope, so this crystal is radioactive.", "B3LYP began from r²SCAN's result, and ran on a coarser k-mesh. Its energy is corrected to the usual mesh by the change that r²SCAN shows between the two, which in a metal leaves it uncertain by 5 to 20 meV per atom."], "values": {"volume_Å3_per_atom": 26.84, "density_g_per_cm3": 9.31, "formation_energy_eV_per_atom": -0.641, "band_gap_eV": 0.0, "magnetic_order": "none"}, "structure": {"cell": {"a": 7.971, "c": 4.224}, "sites": [["Th", "2a", 0, 0, 0], ["Th", "4h", 0.1794, 0.6794, 0.5], ["Si", "4g", 0.3861, 0.8861, 0]], "relaxed_in": "B3LYP", "starting_structure": "a calculated one from the Materials Project", "before_relaxation": {"space_group": "P4/mbm", "cell": {"a": 7.867, "c": 4.156}, "sites": [["Th", "2a", 0, 0, 0], ["Th", "4h", 0.1811, 0.6811, 0.5], ["Si", "4g", 0.3875, 0.8875, 0]]}}, "notes_on_the_results": {"notes": ["Relaxed Th₃Si₂: space group P4/mbm, 10 atoms in the primitive cell, 26.84 Å³ per atom, 9.31 g/cm³", "Neighbours: Th1 has 4 Si at 3.21 Å and 8 Th at 3.61 Å. Th2 has 6 Si (2 at 3.15 and 4 at 3.19 Å) and 4 Th at 3.61 Å. Si has 1 Si at 2.57 Å and 8 Th (2 at 3.15, 4 at 3.19 and 2 at 3.21 Å).", "Formation energy: −0.641 eV per atom, from fcc Th (space group Fm-3m) and Si (space group Fd-3m).", "Magnetism: no moments. No lower state with moments came from a search in r²SCAN.", "r²SCAN had relaxed the crystal to 25.72 Å³ per atom.", "Band gap (B3LYP): none, so it is a metal."]}, "run_times": {"this_calculation": ["The learned potential PET-MAD, first guess at the structure, which DFT may not use (10 atoms): 13 s on 4 vCPUs (AMD EPYC).", "r²SCAN single point, 10 runs (10 atoms): from 6 s (54 k-points) to 60 s (160 k-points, spin-polarised, light settings) on 4 vCPUs, summing to 2.8 min.", "r²SCAN single point, 3 runs (20 atoms, spin-polarised, light settings): from 12 s to 23 s (both of those: 96 k-points) on 16 vCPUs (AMD EPYC), summing to 52 s.", "r²SCAN relaxation (10 atoms, 160 k-points, 5 steps): 5 s on 16 vCPUs (AMD EPYC 9R45).", "B3LYP relaxation (10 atoms, 54 k-points, 6 steps): 3.3 min on 16 vCPUs (AMD EPYC).", "Together these used 80 vCPU-minutes."]}}